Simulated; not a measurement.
{"material": "amorphous SiO₂/largely crystalline HfO₂ with an oxide layer of 50% Nb and 50% Sc, at 10.9×10¹⁴ cations/cm²", "family": "thinner and thicker dipole layers between amorphous silica and largely crystalline hafnia", "design": {"dopant": "Nb", "codopant": "Sc", "share": 50, "cations": 12}, "added_cations_1e14_per_cm2": {"Nb": 5.44, "Sc": 5.44}, "method": "Learned potentials made this structure. NEP89 quenched the two films, and PET-MAD relaxed them, and then, with every mass set to 25 u, melted the middle of the stack at 5000 K, held it at 3200 K for 4.5 ps, cooled it to 1400 K in 9 ps and then to 100 K, and relaxed it. r²SCAN at 500 eV (PAW, Γ point, dipole correction) then relaxed it for up to 12 steps, towards 0.12 eV/Å. Atoms tagged 0 stayed where the potentials put them, and those tagged 2 moved as one body. The undoped stacks' and crystalline oxides' values were calculated beforehand in the DFT code, with the same PAW files. A threshold shift is the vacuum step of a blank, which is the same stack with a layer of HfO₂, less this stack's. The blank's layer has as many cations as this one. What HSE06 adds to the blank is taken from a blank with eight. No cell was tested for whether bonds still join the silica to the hafnia.", "check_against_measurements": "At this dose the method failed its check. With La, Al and Y, mean shifts from the blank were 0.37 V off, where predicting no shift gives 0.29, though the three came out in the measured order. From the stack with no layer, which wasn't the check's zero, they were 0.20 V off. The measured values were interpolated or scaled from other doses, and the other elements and quantities are unchecked at this one. No measured shift was compared for Nb. Measured with Sc alone, in other stacks: −0.05 V for a whole film of its oxide, with fixed charge taken out (Adachi et al., ECS Transactions 11(4), 157, 2007).", "limits": "There is no silicon channel, gate metal or fixed charge, and the layer was put at the interface by hand. The potentials have no explicit long-range electrostatics. PET-MAD's energies favour large dipoles more than r²SCAN's do, so it probably exaggerates differences between layers. The slab's free faces can set its gap. The melt's height is fixed by an assumed volume for each oxide, which the added thickness mostly repeats.", "note": "This is one small glass. Its step scatters from glass to glass by 0.6 to 1.2 V, depending on the layer, so only the mean of many is a prediction. A state's shares are as the DFT code divides it among the atoms, and another division would give other shares.", "zero_of_the_shifts": "The blank only adds HfO₂ to HfO₂, which should shift nothing, yet its vacuum step lies 0.41 ± 0.05 V from that of the stack with no layer, for an unknown cause. So the zero of these shifts is unsure by about that much, and those from the blank were mostly more negative than the measured ones. This layer's mean shift is negative from the blank and positive from the stack with no layer, so the calculation doesn't show which way it moves a threshold.", "threshold_shift_of_all_cells_V": {"mean": -0.199, "standard_error": 0.065, "cells": 128, "mean_from_the_stack_with_no_layer": 0.211}, "r2SCAN": {"vacuum_step_hafnia_less_silica_eV": -1.263, "slab_gap_eV": 3.073, "highest_filled_state_shares": {"O": 0.94, "Si": 0.04, "Hf": 0.0, "Sc": 0.01, "Nb": 0.01}, "lowest_empty_state_shares": {"O": 0.3, "Si": 0.0, "Hf": 0.03, "Sc": 0.03, "Nb": 0.64}, "threshold_shift_V": -0.48, "largest_force_left_eV_per_angstrom": 0.607, "dopants": {"Nb": {"effective_coordination_number": 5.07, "oxygen_bond_angstrom": 1.943, "share_of_its_oxygens_on_Si": 0.08, "share_of_its_oxygens_on_Hf": 0.46}, "Sc": {"effective_coordination_number": 4.92, "oxygen_bond_angstrom": 2.095, "share_of_its_oxygens_on_Si": 0.27, "share_of_its_oxygens_on_Hf": 0.46}}, "Si_O_Si_bridges": 44, "oxygens_on_one_Si": 8, "O_O_bonds": 0}, "structure_from_the_learned_potentials": {"cell_angstrom": [10.5, 10.5, 31.0], "elements": "O O O O Si O O Si Si Si O O Si O O O O Si Si O O O O O Si Si O Si O O O O O Si Si Si O Si Si Si Si O O O O O O Si O O O O O O O O O O Si Si Si O O Si O O Si O O O Si O O O O O Hf O O Hf O O O O Hf O O O O O O O Hf O Hf O Hf O O Hf O O Hf Hf Hf Hf O Hf Hf O O Hf O O Hf O O O O O O Hf Hf O Hf O O O O O Hf Hf Hf O O Hf O Hf O O Hf O O O O Sc Nb Sc O O Nb O O O Sc O Nb Nb Nb O Nb O O O Sc O O O O O O Sc O O O O O Sc O O", "tags": "101101000001100010010001011001010111111110001101100101011110111010010001211112222122122111112211122211121112211212122121211121121212222212211222111111111111111111111111111111111111", "positions_angstrom": [[1.576, 6.012, 10.967], [8.428, 9.501, 7.63], [1.135, 2.554, 9.903], [7.388, 9.874, 14.501], [6.46, 1.243, 6.154], [8.173, 8.335, 12.438], [7.334, 5.438, 5.871], [0.918, 10.482, 6.668], [5.293, 10.36, 8.398], [8.407, 6.592, 6.329], [3.147, 2.494, 6.237], [8.629, 5.583, 12.76], [6.897, 8.271, 11.444], [2.041, 4.934, 6.207], [6.105, 4.55, 8.12], [6.341, 0.931, 7.746], [5.095, 0.062, 9.967], [0.314, 2.493, 8.481], [7.405, 8.448, 8.326], [1.724, 10.089, 10.405], [0.814, 1.424, 7.39], [8.409, 8.034, 5.499], [5.873, 8.886, 7.937], [4.634, 5.162, 10.353], [0.693, 5.272, 7.075], [5.156, 0.233, 11.569], [6.006, 1.612, 12.153], [3.574, 0.929, 6.282], [9.287, 2.164, 8.874], [5.467, 2.804, 9.908], [3.861, 0.274, 7.758], [3.662, 0.207, 12.133], [2.281, 0.068, 5.77], [0.586, 9.415, 9.464], [2.238, 6.727, 12.272], [9.041, 4.739, 11.454], [2.914, 3.811, 17.656], [0.492, 6.372, 9.818], [9.082, 1.1, 10.084], [7.901, 8.358, 14.049], [2.296, 9.811, 11.924], [7.872, 6.982, 7.821], [10.147, 10.115, 5.719], [5.003, 0.852, 5.484], [5.987, 9.469, 12.065], [0.217, 7.943, 9.955], [0.218, 3.897, 7.739], [6.717, 2.46, 10.864], [1.591, 2.238, 12.671], [9.927, 5.966, 6.304], [1.153, 6.205, 8.302], [5.991, 6.952, 11.524], [7.592, 0.254, 5.493], [2.664, 8.239, 11.924], [3.555, 4.084, 8.247], [7.503, 1.142, 10.307], [3.63, 6.001, 12.607], [7.788, 3.661, 11.098], [0.594, 2.554, 11.483], [6.264, 4.364, 6.489], [5.026, 5.676, 11.849], [9.709, 10.206, 9.682], [9.565, 5.604, 10.141], [4.898, 4.13, 9.161], [9.811, 1.509, 11.476], [6.743, 2.852, 6.039], [3.355, 4.049, 6.622], [10.373, 3.943, 11.846], [0.94, 9.397, 7.872], [4.732, 4.597, 5.933], [8.635, 9.6, 6.021], [7.433, 8.497, 9.939], [4.577, 9.494, 23.701], [10.418, 0.194, 18.34], [8.547, 5.574, 15.889], [8.575, 2.514, 19.956], [7.582, 5.606, 17.847], [7.346, 0.747, 25.46], [2.048, 9.492, 23.495], [0.806, 2.494, 25.083], [7.346, 7.75, 25.472], [9.538, 1.442, 14.693], [7.346, 4.243, 25.467], [4.903, 4.248, 25.509], [2.18, 9.549, 21.392], [4.902, 7.742, 25.512], [4.582, 2.496, 23.696], [7.808, 3.402, 14.731], [6.005, 0.658, 21.144], [8.393, 7.706, 21.873], [2.708, 0.67, 18.419], [8.622, 9.677, 19.959], [6.051, 2.494, 25.089], [9.824, 9.493, 23.704], [9.776, 4.239, 20.024], [3.384, 6.033, 19.881], [7.106, 2.448, 21.356], [4.904, 0.746, 25.512], [7.297, 6.003, 23.512], [6.05, 9.494, 25.093], [0.08, 4.436, 14.909], [3.158, 7.683, 21.87], [6.365, 2.304, 17.361], [0.801, 5.994, 25.085], [9.806, 0.874, 20.054], [7.241, 9.413, 21.446], [8.449, 0.765, 21.884], [3.463, 7.744, 23.98], [6.046, 5.995, 25.093], [6.922, 7.455, 17.442], [3.338, 2.59, 19.916], [8.71, 7.746, 23.994], [1.216, 6.661, 13.566], [7.296, 9.496, 23.508], [4.556, 4.29, 20.13], [4.58, 5.996, 23.693], [10.158, 4.248, 25.514], [6.053, 1.423, 15.509], [2.099, 7.747, 25.459], [3.28, 0.771, 21.805], [9.826, 5.998, 23.7], [7.223, 6.001, 21.404], [4.478, 0.877, 19.76], [9.335, 7.944, 14.745], [3.466, 4.245, 23.977], [0.662, 2.621, 19.527], [0.682, 4.317, 21.513], [2.053, 2.497, 23.495], [5.936, 4.192, 21.572], [2.099, 4.241, 25.452], [1.909, 5.937, 21.292], [3.468, 0.744, 23.978], [8.714, 4.246, 23.992], [10.159, 0.746, 25.512], [9.829, 2.498, 23.7], [0.804, 9.492, 25.085], [8.483, 4.275, 21.81], [8.716, 0.746, 23.989], [2.099, 0.742, 25.448], [3.242, 4.351, 21.781], [4.66, 7.626, 20.263], [2.05, 6.001, 23.499], [10.157, 7.742, 25.516], [7.301, 2.5, 23.506], [5.841, 2.669, 19.479], [5.871, 10.03, 16.006], [0.791, 7.375, 18.526], [9.647, 0.545, 16.59], [0.802, 5.683, 19.394], [7.801, 10.038, 17.061], [10.442, 6.382, 14.949], [5.891, 5.956, 19.668], [2.188, 8.45, 17.915], [1.315, 10.105, 13.139], [7.173, 5.34, 14.07], [9.257, 4.36, 17.892], [2.448, 10.076, 16.756], [7.859, 8.783, 18.369], [1.888, 2.418, 17.843], [5.407, 0.573, 17.944], [9.278, 3.628, 16.022], [9.513, 7.82, 18.177], [0.271, 2.503, 16.765], [8.264, 2.077, 17.062], [1.098, 1.163, 14.252], [6.324, 8.81, 19.582], [0.822, 9.988, 15.842], [3.956, 9.496, 15.874], [5.872, 7.671, 21.78], [8.419, 5.8, 19.748], [6.275, 4.285, 17.268], [7.558, 1.473, 14.12], [2.447, 1.429, 16.067], [3.753, 9.433, 20.059], [1.08, 8.022, 20.383], [0.804, 0.558, 21.283], [0.741, 6.663, 16.556], [1.912, 2.511, 21.393], [5.811, 4.677, 12.819], [6.781, 7.284, 14.46]]}, "structure_after_r2SCAN": {"cell_angstrom": [10.5, 10.5, 31.0], "elements": "O O O O Si O O Si Si Si O O Si O O O O Si Si O O O O O Si Si O Si O O O O O Si Si Si O Si Si Si Si O O O O O O Si O O O O O O O O O O Si Si Si O O Si O O Si O O O Si O O O O O Hf O O Hf O O O O Hf O O O O O O O Hf O Hf O Hf O O Hf O O Hf Hf Hf Hf O Hf Hf O O Hf O O Hf O O O O O O Hf Hf O Hf O O O O O Hf Hf Hf O O Hf O Hf O O Hf O O O O Sc Nb Sc O O Nb O O O Sc O Nb Nb Nb O Nb O O O Sc O O O O O O Sc O O O O O Sc O O", "tags": "101101000001100010010001011001010111111110001101100101011110111010010001211112222122122111112211122211121112211212122121211121121212222212211222111111111111111111111111111111111111", "positions_angstrom": [[1.626, 5.921, 10.834], [8.428, 9.501, 7.63], [1.203, 2.481, 9.849], [8.057, 9.474, 14.321], [6.46, 1.243, 6.154], [8.21, 7.841, 12.299], [7.334, 5.438, 5.871], [0.918, 10.482, 6.668], [5.293, 10.36, 8.398], [8.407, 6.592, 6.329], [3.147, 2.494, 6.237], [8.775, 5.276, 12.921], [6.911, 8.256, 11.424], [2.041, 4.934, 6.207], [6.105, 4.55, 8.12], [6.341, 0.931, 7.746], [5.126, -0.028, 9.985], [0.314, 2.493, 8.481], [7.405, 8.448, 8.326], [1.809, 9.952, 10.392], [0.814, 1.424, 7.39], [8.409, 8.034, 5.499], [5.873, 8.886, 7.937], [4.673, 5.253, 10.264], [0.693, 5.272, 7.075], [5.189, 0.183, 11.573], [5.905, 1.629, 12.101], [3.574, 0.929, 6.282], [9.287, 2.164, 8.874], [5.47, 2.812, 9.906], [3.861, 0.274, 7.758], [3.748, -0.105, 12.187], [2.281, 0.068, 5.77], [0.605, 9.379, 9.463], [2.196, 6.515, 12.228], [9.096, 4.642, 11.446], [3.17, 2.935, 17.613], [0.467, 6.354, 9.797], [9.118, 1.099, 10.089], [8.1, 7.885, 13.926], [2.281, 9.67, 11.947], [7.872, 6.982, 7.821], [10.147, 10.115, 5.719], [5.003, 0.852, 5.484], [6.368, 9.67, 12.154], [0.184, 7.918, 9.953], [0.218, 3.897, 7.739], [6.716, 2.46, 10.866], [1.736, 2.206, 12.589], [9.927, 5.966, 6.304], [1.153, 6.205, 8.302], [5.708, 7.201, 11.531], [7.592, 0.254, 5.493], [2.5, 8.08, 12.077], [3.555, 4.084, 8.247], [7.542, 1.136, 10.378], [3.607, 5.841, 12.578], [7.818, 3.64, 11.062], [0.703, 2.496, 11.434], [6.264, 4.364, 6.489], [5.001, 5.743, 11.769], [9.747, 10.204, 9.692], [9.526, 5.625, 10.193], [4.898, 4.13, 9.161], [9.884, 1.499, 11.458], [6.743, 2.852, 6.039], [3.355, 4.049, 6.622], [10.487, 3.905, 11.706], [0.94, 9.397, 7.872], [4.732, 4.597, 5.933], [8.635, 9.6, 6.021], [7.435, 8.499, 9.933], [4.487, 8.436, 23.259], [9.643, -0.943, 17.801], [8.543, 4.786, 15.643], [8.454, 1.477, 19.503], [7.453, 4.658, 17.583], [7.256, -0.31, 25.019], [1.958, 8.434, 23.053], [0.716, 1.436, 24.641], [7.256, 6.692, 25.031], [9.549, 1.092, 14.418], [7.256, 3.185, 25.025], [4.813, 3.19, 25.068], [2.106, 8.502, 20.954], [4.812, 6.684, 25.07], [4.492, 1.438, 23.254], [7.671, 2.835, 14.31], [5.917, -0.352, 20.676], [8.284, 6.636, 21.477], [2.377, -0.3, 18.086], [8.61, 8.523, 19.7], [5.961, 1.437, 24.648], [9.734, 8.436, 23.262], [9.7, 3.195, 19.635], [3.302, 5.067, 19.399], [6.989, 1.441, 20.905], [4.814, -0.311, 25.07], [7.207, 4.945, 23.07], [5.96, 8.436, 24.651], [0.036, 3.638, 14.548], [3.107, 6.643, 21.424], [6.179, 1.343, 16.859], [0.711, 4.937, 24.644], [9.643, -0.178, 19.621], [7.133, 8.352, 21.022], [8.363, -0.254, 21.433], [3.373, 6.686, 23.539], [5.956, 4.937, 24.651], [7.02, 6.521, 17.096], [3.228, 1.482, 19.546], [8.62, 6.688, 23.552], [1.143, 6.143, 13.416], [7.206, 8.438, 23.066], [4.379, 3.256, 19.531], [4.49, 4.939, 23.251], [10.068, 3.19, 25.072], [5.924, 0.502, 14.971], [2.009, 6.69, 25.017], [3.186, -0.299, 21.396], [9.736, 4.94, 23.258], [7.106, 4.94, 20.989], [4.4, -0.177, 19.287], [9.376, 7.243, 14.674], [3.376, 3.188, 23.536], [0.554, 1.548, 19.099], [0.605, 3.254, 21.111], [1.963, 1.439, 23.053], [5.833, 3.157, 21.018], [2.009, 3.184, 25.01], [1.839, 4.891, 20.849], [3.378, -0.313, 23.536], [8.624, 3.189, 23.551], [10.069, -0.312, 25.07], [9.739, 1.44, 23.258], [0.714, 8.434, 24.643], [8.386, 3.196, 21.399], [8.626, -0.312, 23.548], [2.009, -0.315, 25.007], [3.16, 3.329, 21.275], [4.597, 6.62, 19.776], [1.96, 4.943, 23.057], [10.067, 6.685, 25.075], [7.211, 1.442, 23.064], [5.728, 1.628, 18.953], [5.735, 9.019, 15.411], [0.744, 6.375, 18.131], [9.331, -0.426, 15.908], [0.724, 4.625, 18.99], [7.361, 9.181, 16.696], [10.372, 5.556, 14.652], [5.831, 4.954, 19.161], [2.008, 7.61, 17.461], [1.241, 10.14, 13.046], [7.148, 4.864, 14.06], [9.114, 3.344, 17.539], [2.37, 9.228, 16.346], [7.889, 7.952, 17.956], [1.966, 1.568, 17.536], [5.042, -0.349, 17.381], [9.196, 2.792, 15.678], [9.506, 6.811, 17.824], [0.409, 1.828, 16.393], [8.104, 1.199, 16.469], [1.161, 1.18, 14.228], [6.274, 7.873, 19.121], [0.753, 9.363, 15.533], [3.807, 8.574, 15.374], [5.78, 6.624, 21.307], [8.367, 4.773, 19.417], [6.215, 3.337, 16.786], [7.483, 0.915, 13.76], [2.623, 0.72, 15.833], [3.66, 8.403, 19.576], [1.022, 6.972, 19.986], [0.72, -0.525, 20.766], [0.773, 5.644, 16.22], [1.787, 1.423, 20.976], [5.899, 4.721, 12.599], [6.716, 7.193, 14.406]]}, "run_times": ["melt and quench of 2 cells with the learned potential PET-MAD, 64 runs (180 atoms): 2,268 to 5,567 s each on 4 vCPUs (AMD EPYC, Intel Xeon).", "r²SCAN relaxation, 128 runs (180 atoms): 93 to 1,139 s each on 16 vCPUs (AMD EPYC, Intel Xeon).", "HSE06 single point, 4 runs (180 atoms): 490 to 1,133 s each on 16 vCPUs (AMD EPYC, Intel Xeon)."]}